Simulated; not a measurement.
{"formula": "NaLuS2", "space_group": "R-3m", "property": "relaxed structure and ground state", "method": {"name": "PBE", "program": "dft", "in_general": "The crystal is relaxed with density functional theory in a plane-wave PAW code, using PBE, a GGA functional, with spin. DFT starts from a learned potential's guess (PET-MAD or PET-OMat) where that lies near the starting structure, and from the starting structure too where the guess goes far. A few collinear magnetic orders are tried wherever a moment survives, and the relaxation keeps the starting symmetry unless such an order lowers it. All this is at 0 K, for perfectly ordered crystals, without zero-point energy, spin–orbit coupling, a Hubbard U or long-range dispersion forces."}, "values": {"volume_Å3_per_atom": 22.04, "density_g_per_cm3": 4.94, "formation_energy_eV_per_atom": -1.83, "band_gap_eV": 2.32, "least_direct_gap_eV": 3.25, "magnetic_order": "none"}, "structure": {"cell": {"a": 3.905, "c": 20.027}, "sites": [["Na", "3a", 0, 0, 0], ["Lu", "3b", 0, 0, 0.5], ["S", "6c", 0, 0, 0.241]], "relaxed_in": "PBE", "starting_structure": "a measured one from the Crystallography Open Database", "before_relaxation": {"space_group": "R-3m", "cell": {"a": 3.891, "c": 19.85}, "sites": [["Na", "3a", 0, 0, 0], ["Lu", "3b", 0, 0, 0.5], ["S", "6c", 0, 0, 0.2415]]}}, "measured": ["Measured at 300 K: a = 3.891 Å and c = 19.850 Å (Fábry et al., Acta Crystallographica C, 2014; COD 2019541). The relaxed volume is 1.6% larger. In the measured cell, the relaxed fractional coordinates put every atom within 0.01 Å of its measured place."], "notes_on_the_results": {"notes": ["Relaxed NaLuS₂: space group R-3m, 4 atoms in the primitive cell, 22.04 Å³ per atom, 4.94 g/cm³", "Neighbours: Na has 6 S at 2.92 Å [NaS₆ octahedron, angles 84 to 96°]. Lu has 6 S at 2.70 Å [LuS₆ octahedron]. S has 3 Lu at 2.70 Å and 3 Na at 2.92 Å. The shortest Na–Na distance is 3.91 Å and Lu–Lu 3.91 Å.", "Formation energy: −1.830 eV per atom, from bcc Na (space group Im-3m), hcp Lu (space group P6_3/mmc) and orthorhombic S₈ (space group Fddd).", "Magnetism: no moments survive from a start with parallel spins.", "Band gap (PBE): 2.32 eV, indirect, from Γ to the zone-boundary point k = (0, 0.5, 1). The least direct gap is 3.25 eV, at the zone-boundary point k = (0, 0.5, 1). Here k is in the reciprocal axes of the conventional cell."]}, "run_times": {"this_calculation": ["PBE single point, 2 runs (4 atoms): 2 s (108 k-points, spin-polarised) and 3 s (500 k-points) on 4 vCPUs (AMD EPYC).", "PBE relaxation (4 atoms, 108 k-points, 5 steps): 3 s on 4 vCPUs (AMD EPYC).", "PBE single point with band energies, 2 runs (4 atoms, 108 k-points): 2 s (bands at 26 k-points) and 3 s (bands at 80 k-points) on 4 vCPUs (AMD EPYC).", "Together these used 52 vCPU-seconds."]}}